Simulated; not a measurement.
{"formula": "Cs2NaAsO4", "space_group": "P2_1/m", "property": "band gap under pressure", "method": {"name": "r²SCAN, from cells of slightly less and more volume with the shape and atoms relaxed, at 0 K", "program": "dft", "known_error": "In our tests of r²SCAN on nine mostly stiff crystals without moments, the gap's dE/d ln V was on average 1.0 eV from the measured one and its dE/dP 7 meV per GPa, though a soft crystal's error per GPa can be many times that."}, "notes": ["The remaining notes are on the crystal's structure and ground state.", "The gap in r²SCAN is typically 20 to 30% too narrow, by our tests."], "structure": {"cell": {"a": 6.052, "b": 6.158, "c": 8.29, "beta": 92.25}, "sites": [["Cs", "2e", 0.1639, 0.25, 0.1878], ["Cs", "2e", 0.7017, 0.25, 0.4934], ["Na", "2e", 0.6389, 0.25, 0.9775], ["As", "2e", 0.2132, 0.25, 0.7613], ["O", "2e", 0.2023, 0.25, 0.5567], ["O", "2e", 0.9526, 0.25, 0.8306], ["O", "4f", 0.3543, 0.0283, 0.8325]], "relaxed_in": "r²SCAN", "starting_structure": "a measured one from the Crystallography Open Database"}, "values": {"gap_slope_with_pressure_meV_per_GPa": 135, "gap_slope_with_log_volume_eV": -4.88, "least_direct_gap_slope_with_log_volume_eV": -4.98, "hydrostatic_bulk_modulus_GPa": 36.3}, "ground_state": {"method": "r²SCAN", "program": "dft", "energy_above_hull_meV_per_atom": 0, "band_gap_eV": 4.61, "magnetic_order": "none"}, "notes_on_the_results": {"notes": ["With 2% less and more volume (steps of 0.02 in ln V), and the shape and atoms relaxed, the pressure changes by +0.77 and −0.68 GPa, which is a bulk modulus of 36.3 GPa. Each 1% of volume changes a by 0.34%, b by 0.35% and c by 0.31%, and the angles too.", "The r²SCAN gap changes by +99 meV when squeezed and by −96 meV when stretched, so dE/d ln V is −4.88 eV and dE/dP is 134.5 meV per GPa.", "The least direct gap changes by +101 meV when squeezed and by −98 meV when stretched, so its dE/d ln V is −4.98 eV and its dE/dP is 137.1 meV per GPa."]}, "run_times": {"this_property": ["r²SCAN relaxation in a fixed cell, 9 runs (16 atoms, 120 k-points): from 13 s (2 steps) to 28 s (6 steps) on 16 vCPUs (AMD EPYC), summing to 3.2 min.", "r²SCAN single point with band energies, 3 runs (16 atoms, 36 k-points): from 10 s (bands at 49 k-points) to 12 s (bands at 58 k-points) on 16 vCPUs (AMD EPYC), summing to 33 s.", "Together these used 60 vCPU-minutes."]}}